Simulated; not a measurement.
{"material": "amorphous Ta₇₅La₁₉Zn₆ oxide", "family": "optical oxide films and glasses", "design": {"base": "Ta", "second": "La", "second_percent": 19, "third": "Zn", "third_percent": 6, "fourth": null, "fourth_percent": 0}, "nominal_atomic_percent": {"La": 5.9, "O": 68.94, "Ta": 23.29, "Zn": 1.86}, "method": "One cell of this glass, which learned potentials quenched from the melt and DFT then relaxed. One cell's values scatter about the glass's. Springs kept the hot anions from pairing. So fast a quench leaves more disorder than a real glass has, and the composition may really crystallise or unmix. VASP then calculated the cells in r²SCAN+rVV10 at one k-point, without spin. A cell counts as relaxed if no force is over 0.15 eV/Å. A learned potential proposes how the ions follow a strain or a field, and directions in which it slides are pinned. That can leave one cell's modulus a fifth too high. The moduli are Voigt's averages, an upper bound. Neighbours are counted within 1.32 times the cation's usual distance to its three nearest anions, and their means are over the cations. The mean bond length averages each kind of bond's median. The formation energy is from the elements' crystals and molecules, whose runs had their own cutoff and k-meshes, with no correction. The electrons' responses are plain r²SCAN's. The spectrum is of independent electrons on a finer mesh, with the empty bands raised by HSE06's shift. Tauc's line is fitted where α is 30,000 to 200,000 per cm, and no gap is given where it ends well below the cells' lowest transitions. The index is at 633 nm, from ε∞ in a finite field, with that spectrum's dispersion.", "check_against_measurements": {"summary": "Against measurements on dense films and bulk glasses of oxides and oxynitrides, this method's mean error, and its root-mean-square error in a change, were: density 1% low and 5% (45 cases); Young's modulus 18% low and 21% (29 cases); index 1% high and 3% (34 cases); dielectric constant κ 3% low and 37% (76 cases); Tauc gap 13% low and 23% (31 cases, and 1 with no value). Over amorphous materials of all sorts, they were 1% high and 2% for 50 bond lengths, and 1% high and 13% for 53 coordination numbers. No formation energy or thermal conductivity was compared.", "properties": {"density": {"bar": "met", "least_change_taken_as_resolved": "12%"}, "Young's modulus": {"bar": "missed, with an error in a change of 21% (23% among films), against a bar of 11% and 64% for predicting no change", "least_change_taken_as_resolved": "26%"}, "refractive index": {"bar": "missed, with an error in a change of 4.1% among films, against a bar of 3.5% and 19% for predicting no change", "least_change_taken_as_resolved": "7%"}, "dielectric constant κ": {"bar": "missed, with an error in a change of 37% (45% among films), against a bar of 15% and 90% for predicting no change", "least_change_taken_as_resolved": "57%"}, "Tauc gap": {"bar": "missed, with an error in a change of 23%, against a bar of 9% and 39% for predicting no change", "least_change_taken_as_resolved": "26%"}, "mean bond length": {"bar": "missed, with an error in a change of 2.7% among films, against a bar of 2% and 22% for predicting no change", "least_change_taken_as_resolved": "4%"}, "mean coordination number": {"bar": "missed, with an error in a change of 13% (15% among films), against a bar of 10% and 69% for predicting no change", "least_change_taken_as_resolved": "17%"}}}, "atoms_in_the_cell": {"La": 6, "O": 71, "Ta": 24, "Zn": 2}, "density_g_per_cm3": 7.704, "youngs_modulus_gpa": 94.345, "mean_coordination": 6.094, "mean_bond_length_angstrom": 2.117, "formation_energy_ev_per_atom": -3.144, "static_dielectric_constant": 21.047, "refractive_index": 2.123, "tauc_gap_ev": 4.719, "bulk_modulus_gpa": 69.363, "shear_modulus_gpa": 37.047, "electronic_dielectric_constant": 4.336, "hse06_gap_between_levels_at_gamma_ev": 4.742, "failures": [], "structure_from_the_learned_potential": {"cubic_cell_side_angstrom": 11.321, "positions_angstrom": {"La": [[5.638, 3.892, 5.462], [6.329, 0.922, 8.336], [2.985, 0.791, 5.472], [6.259, 8.92, 0.186], [0.542, 9.807, 0.824], [2.109, 2.915, 1.601]], "O": [[4.339, 1.544, 1.03], [9.505, 0.231, 3.342], [2.362, 3.318, 6.438], [8.283, 7.836, 6.724], [1.935, 5.723, 5.158], [9.396, 6.592, 0.964], [4.752, 2.136, 4.026], [6.066, 6.149, 5.366], [10.081, 10.202, 6.012], [8.183, 1.865, 6.824], [4.684, 11.277, 9.75], [5.182, 10.331, 1.729], [0.911, 4.55, 3.267], [5.448, 8.487, 3.784], [6.053, 7.165, 8.132], [8.367, 4.409, 1.763], [6.815, 11.292, 3.409], [6.56, 6.429, 0.398], [7.833, 10.566, 7.043], [8.134, 10.588, 0.826], [11.127, 11.199, 8.112], [0.972, 11.091, 4.662], [2.073, 3.951, 9.203], [8.711, 8.928, 4.32], [10.537, 7.944, 7.818], [10.484, 7.169, 4.46], [8.323, 6.093, 9.469], [7.617, 8.369, 2.184], [11.02, 2.346, 8.846], [10.02, 9.255, 2.156], [6.924, 3.97, 10.873], [1.901, 10.505, 9.988], [9.194, 1.897, 0.949], [4.738, 2.168, 6.957], [0.648, 0.925, 2.099], [3.619, 9.886, 4.899], [8.734, 0.592, 9.031], [6.917, 1.299, 10.688], [0.789, 8.355, 5.962], [10.652, 0.085, 10.75], [5.512, 5.594, 2.766], [9.968, 2.8, 3.709], [4.717, 2.685, 9.598], [4.321, 4.86, 7.759], [0.267, 7.706, 10.673], [9.789, 4.192, 10.739], [3.819, 7.495, 6.746], [4.252, 6.055, 10.341], [2.897, 5.799, 2.0], [1.426, 2.332, 4.244], [1.146, 2.107, 10.871], [2.221, 7.025, 8.566], [0.933, 4.546, 0.353], [10.718, 4.202, 5.921], [0.276, 7.142, 2.238], [2.735, 7.837, 3.964], [4.199, 8.513, 9.58], [3.569, 0.11, 3.18], [8.047, 4.471, 6.521], [2.386, 9.347, 1.857], [7.595, 3.048, 4.329], [4.429, 4.038, 0.797], [2.399, 1.35, 8.378], [6.612, 2.248, 1.87], [4.476, 7.82, 1.389], [2.652, 10.055, 7.222], [11.23, 5.336, 8.881], [10.362, 1.521, 5.862], [8.239, 6.304, 3.582], [7.351, 9.353, 9.425], [5.317, 9.993, 7.565]], "Ta": [[2.628, 8.591, 5.877], [11.261, 0.986, 3.808], [4.231, 6.632, 8.511], [5.587, 2.688, 11.3], [4.725, 6.006, 0.915], [6.905, 8.984, 7.719], [8.786, 0.591, 10.984], [10.084, 8.359, 5.918], [9.509, 7.475, 2.759], [9.052, 3.119, 5.64], [1.697, 6.362, 3.248], [0.205, 3.757, 10.032], [9.513, 0.312, 7.179], [0.42, 7.091, 8.93], [3.904, 9.43, 2.913], [6.421, 6.889, 3.737], [5.239, 0.914, 2.639], [3.551, 10.114, 8.959], [8.413, 2.804, 2.472], [1.089, 4.034, 5.181], [3.369, 3.116, 8.192], [8.241, 5.357, 11.133], [0.829, 0.793, 9.422], [8.277, 10.167, 2.927]], "Zn": [[11.294, 6.151, 0.571], [7.89, 6.059, 7.594]]}}, "structure_relaxed_by_dft": {"cubic_cell_side_angstrom": 11.157, "positions_angstrom": {"La": [[5.45, 3.872, 5.29], [6.298, 0.938, 8.185], [2.881, 0.707, 5.492], [6.062, 8.843, 0.113], [0.618, 9.651, 0.811], [2.045, 2.991, 1.565]], "O": [[4.21, 1.446, 1.025], [9.283, 0.261, 3.306], [2.3, 3.18, 6.336], [7.943, 7.713, 6.407], [1.936, 5.564, 5.106], [9.282, 6.567, 0.786], [4.524, 2.204, 3.901], [6.154, 6.043, 5.37], [10.065, 9.976, 5.897], [8.078, 1.761, 6.674], [4.813, 11.009, 9.84], [5.158, 10.15, 1.827], [0.709, 4.554, 3.226], [5.439, 8.349, 3.898], [5.965, 7.12, 8.203], [8.28, 4.377, 1.684], [6.677, 0.042, 3.547], [6.446, 6.383, 0.389], [7.759, 10.386, 6.865], [7.91, 10.455, 0.866], [11.048, 10.954, 7.99], [0.938, 10.837, 4.562], [2.072, 3.95, 8.997], [8.594, 8.776, 4.241], [9.894, 7.895, 7.772], [10.649, 7.238, 4.255], [8.139, 6.017, 9.234], [7.49, 8.179, 2.172], [10.95, 2.326, 8.565], [9.834, 9.206, 2.078], [6.715, 3.958, 10.725], [1.953, 10.455, 10.012], [9.127, 1.859, 0.902], [4.71, 2.101, 6.801], [0.642, 0.83, 1.997], [3.521, 9.636, 5.018], [8.679, 0.597, 8.859], [6.894, 1.347, 10.496], [0.693, 7.832, 6.413], [10.534, 0.057, 10.577], [5.544, 5.461, 2.827], [9.865, 2.781, 3.642], [4.641, 2.589, 9.456], [4.354, 4.75, 7.635], [0.369, 7.812, 10.175], [9.574, 4.088, 10.416], [4.065, 7.342, 6.576], [4.114, 5.923, 10.286], [2.828, 5.691, 2.075], [1.406, 2.285, 4.095], [1.079, 2.169, 10.703], [2.281, 6.945, 8.225], [0.886, 4.614, 0.231], [10.501, 4.21, 5.895], [0.305, 7.146, 1.965], [2.567, 7.718, 4.066], [4.078, 8.39, 9.553], [3.514, 0.024, 3.274], [7.846, 4.322, 6.491], [2.396, 9.126, 1.909], [7.459, 3.027, 4.22], [4.318, 3.931, 0.886], [2.495, 1.208, 8.27], [6.518, 2.171, 1.824], [4.435, 7.673, 1.542], [2.525, 9.761, 7.277], [11.08, 5.399, 8.607], [10.303, 1.502, 5.759], [8.331, 6.205, 3.597], [7.294, 9.335, 9.272], [5.192, 9.955, 7.496]], "Ta": [[2.611, 8.272, 6.019], [11.094, 0.928, 3.704], [4.151, 6.491, 8.469], [5.48, 2.592, 0.01], [4.671, 5.882, 1.012], [6.767, 8.879, 7.593], [8.667, 0.547, 10.81], [9.829, 8.175, 5.808], [9.459, 7.398, 2.593], [8.892, 3.077, 5.556], [1.529, 6.318, 3.225], [0.183, 3.8, 9.76], [9.447, 0.275, 7.045], [0.365, 7.177, 8.411], [3.856, 9.218, 3.038], [6.493, 6.801, 3.738], [5.125, 0.895, 2.656], [3.545, 10.039, 8.95], [8.326, 2.771, 2.41], [1.005, 3.932, 5.108], [3.363, 3.052, 8.041], [8.089, 5.307, 10.894], [0.825, 0.805, 9.306], [8.044, 10.033, 2.889]], "Zn": [[0.048, 6.3, 0.223], [7.599, 5.978, 7.383]]}}, "run_times": ["melt and quench on the learned potential PET-MAD-S 1.6 (with VASP's single points, to correct its pressure), 6 runs (103 atoms): 10,036 to 11,894 s each on 4 vCPUs (AMD EPYC).", "r²SCAN+rVV10 relaxation in VASP, 6 runs (103 atoms): 831 to 5,899 s each on 16 vCPUs (AMD EPYC, Intel Xeon).", "r²SCAN response to a field in VASP, 3 runs (103 atoms): 3,590 to 4,988 s each on 16 vCPUs (AMD EPYC).", "r²SCAN+rVV10 force constants in VASP, 3 runs (103 atoms): 1,680 to 2,270 s each on 16 vCPUs (AMD EPYC, Intel Xeon).", "r²SCAN+rVV10 elastic constants in VASP, 4 runs (103 atoms): 2,616 to 4,257 s each on 16 vCPUs (AMD EPYC, Intel Xeon).", "HSE06 levels in VASP, 3 runs (103 atoms): 337 to 348 s each on 16 vCPUs (AMD EPYC, Intel Xeon).", "r²SCAN optical spectrum in VASP, 3 runs (103 atoms): 890 to 1,189 s each on 16 vCPUs (AMD EPYC, Intel Xeon).", "r²SCAN+rVV10 elastic constants in VASP, with no result: 2,786 s on 16 vCPUs (AMD EPYC)."]}